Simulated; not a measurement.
{"formula": "Y2RuGa2", "space_group": "C2/m", "property": "optical response and colour of a metal", "method": {"name": "r²SCAN", "program": "dft", "known_error": "In our tests on 21 metals, its reflectance near 633 nm missed the measured one by 4 percentage points in the median, but by 19 to 28 in copper, TiN and AuAl₂, and in an earlier test by 38 in VN."}, "notes": ["The spectrum is that of independent particles, without local fields or spin–orbit coupling. The free electrons' damping isn't calculated, but taken as 0.1 eV. The transitions between bands are smeared by 0.1 eV, and their lifetimes, which would smooth peaks and dips, are left out.", "A reflectance is a flat surface's at normal incidence, and the colour is that of its mirror reflection in daylight. They and ε are means over polarisations. The film is free-standing and has that mean ε, and the sunlight is AM1.5G. The sphere is far smaller than the wavelength, and a value for a range is a mean over photon energy.", "The lowest plasmon is taken as the first energy at which ε₁ rises through zero with an ε₂ under 2, or under 5 if that zero is sharp. The strongest peak of energy loss can lie far higher. Over 8 eV ε₁ often grazes zero, so the plasmon can be many eV wide, and another zero could have counted. Its energy hasn't been tested against measurement."], "structure": {"cell": {"a": 10.412, "b": 4.348, "c": 10.53, "beta": 117.96}, "sites": [["Y", "4i", 0.0069, 0, 0.33], ["Y", "4i", 0.1905, 0, 0.1125], ["Ru", "4i", 0.2782, 0, 0.6316], ["Ga", "4i", 0.3507, 0, 0.4331], ["Ga", "4i", 0.4912, 0, 0.1184]], "relaxed_in": "r²SCAN", "starting_structure": "a calculated one from the Alexandria database"}, "values": {"unscreened_plasma_energy_of_free_electrons_eV": 2.45, "least_unscreened_plasma_energy_over_polarisations_eV": 2.22, "polarisation_of_plasmon_and_onset": "in the direction in which the crystal conducts best", "lowest_plasmon_eV": 14.19, "interband_onset_eV": null, "reflectance_percent": {"450 nm": 44, "550 nm": 51, "633 nm": 52, "650 nm": 54}, "permittivity_at_633_nm": {"ε1": -2.3, "ε2": 16}, "interband_ε2": {"0.5 eV": 52, "0.75 eV": 45, "1 eV": 33, "1.25 eV": 28, "1.5 eV": 26, "2 eV": 15, "3 eV": 11, "5 eV": 7.4}, "plasmonic_quality_−ε1/ε2_at_633_nm": 0.14, "colour_CIELAB": {"L*": 76, "a*": -1, "b*": 6, "C*": 6}, "sunlight_absorbed_by_an_opaque_piece_percent": 45, "daylight_through_a_10_nm_film_percent": 30, "width_of_hyperbolic_range_eV": 0.0, "absorption_of_a_small_sphere_in_water_um2_per_um3": {"400 to 700 nm": 20, "700 to 1350 nm": 5.5}, "mean_interband_ε2_from_800_to_2500_nm": 36}, "ground_state": {"method": "r²SCAN", "program": "dft", "energy_above_hull_meV_per_atom": 12, "magnetic_order": "none"}, "notes_on_the_results": {"notes": ["The free electrons' plasma energy is 2.45 eV (2.7 along b, 2.4 nearly perpendicular to the bc plane and 2.2 at 8° from c). The plasmon is given for light polarised in the direction in which the crystal conducts best. That polarisation's ε₁ first rises through zero at 1.11 eV, but with an ε₂ of 27 that is too damped to count as a plasmon. The lowest zero that is sharp, or has little loss, is the plasmon at 14.19 eV.", "For light polarised in the direction in which the crystal conducts best, the ε₂ of the transitions between bands is already over 1 at 0.3 eV, the lowest energy that is looked at, so no onset is given. A clear window, in which it stays under 1 just above the plasmon, is looked for only where the plasmon lies under 5 eV.", "At 633 nm, by axis, ε is −4.1 + 17i at 48° from a, −3.3 + 17i along b and 0.55 + 13i at 20° from c. Depending on the polarisation, the reflectance runs from 45 to 57%, a contrast of 11 points by the unrounded values.", "The absorption of a small sphere of it in water has no strong, clear peak between 0.5 and 5 eV, but rises to 57 μm² per μm³ by 5 eV. The sphere's plasmon needs ε₁ near −3.5 and a small ε₂.", "From 3.89 eV to 5.76 eV, ε₁ is negative for one polarisation and positive for another, and that is the widest of several such stretches. But to count as hyperbolic it has to be larger in size than ε₂ in both, and no such range is 0.05 eV wide. Within that stretch it comes nearest at 4.17 eV, where ε is −1.5 + 7.0i at 11° from a and 1.3 + 6.7i along b."]}, "run_times": {"this_property": ["r²SCAN single point with independent-particle optics (10 atoms, 300 k-points, 156 bands, k·p interpolation between the k-points): 46 s on 16 vCPUs (AMD EPYC)."]}}